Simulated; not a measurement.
{"property": "hyperfine couplings of a paramagnetic defect, as ESR and ENDOR would see them", "host": "bixbyite Y₂O₃", "formula": "Y2O3", "defect": "Al on a site of Y next to F on a site of O", "symbol": "Al_Y–F_O", "charge": 0, "spin_S": "1/2", "lies_on": "site 2 of Y's 2 kinds (6 O at a mean 2.28 Å in the crystal)", "method": "Every coupling is calculated by DFT, and not measured, in the plane-wave PAW program VASP 6.6.1 (a patched build), with the tensors as in Szász, Hornos, Marsman and Gali (Phys. Rev. B 88, 075202). Each is under its method's name: the screened hybrid HSE06; DD-PBE0, an unscreened hybrid with a share of 1/ε∞ = 0.267 of exact exchange (with ε∞ from r²SCAN in our DFT code); the meta-GGA r²SCAN; or the GGA PBEsol. With less exact exchange a trapped carrier tends to spread further. The cell has 160 sites, on r²SCAN's lattice from our DFT code, with the Γ point alone, a cutoff of 400 eV and the PAW files Al_GW, F, O and Y_sv. The starting structure and the spin came from an earlier search over sites, shapes and spins, in r²SCAN and HSE06 in our DFT code. HSE06 relaxed it at that spin, aiming at forces under 0.05 eV/Å. Each method was then made self-consistent at that one structure and spin, from HSE06's orbitals. The contact term includes VASP's perturbative term for the core's polarisation at F and O, which VASP finds with a GGA's potential in every method. It leaves out the frozen core's polarisation at Al and Y. The calculation is scalar-relativistic, with no spin–orbit coupling, and so has no g shift and no orbital term. It has no vibrations either. Nuclear spins, moments and abundances are from EasySpin's table, after Stone (IAEA INDC(NDS)-0658 and 0650).", "lab_check": "Couplings of a host's own d metal, or of a guest like it, with spin in its d shell are hardly checked, and may be as poor as those of other transition metals. For transition-metal guests' own nuclei, the method missed its check against 28 measured couplings: HSE06's median error in a coupling's size was 39%, with 8 within 30%. DD-PBE0's was 39%, r²SCAN's 51% and PBEsol's 48%. Even the 16 d³ and d⁵ ions of V to Fe, which have little orbital moment, were all too small in size in HSE06, by 30 to 57%. The 5 d⁷ and d⁸ ions of Co, Ni and Cu, whose orbital term is left out, were all too large, by 15 to 216%. For nuclei other than transition-metal guests' own, the method passed its check against 73 measured couplings of 45 centres: HSE06's median error in a coupling's size was 7%, with 65 within 30%. DD-PBE0's was 7%, r²SCAN's 10% and PBEsol's 19%. HSE06's median error in 16 measured quadrupole couplings' sizes was 8%, and 58 of 71 centres had the point group of their source's model. Signs weren't checked, and many of the measured values were read from abstracts or from others' tables. Another 8 measured centres have no finished calculation.", "known_error": "In tests in HSE06 on a few centres, the largest coupling of the atom with the most spin changed by up to 7% in a cell twice as large (5 centres, in SiC, AlN, Si₃N₄ and HfO₂), by up to 3% with a higher cutoff and finer grids (9 centres), and by under 1% when relaxed further (10). In the first two of those tests, weaker couplings changed by up to 11% and 6%. All of those were at the Γ point. For five more centres in smaller cells of InGaZnO₄, In₂O₃ and ZnO, three of them at a mean-value point, the higher cutoff and finer grids changed none by over 4%. In narrower gaps the spin reaches further, and the errors are larger: for Se⁺ in Si, in PBEsol, 512 sites on a mesh changed the nearest Si's coupling by about 20%, and a weaker one by over a factor of two. Each PAW file was tested on a few small radicals or free ions, against all-electron X2C in PySCF in the same functional, with the coupling's operator by our own code. Each isotope below has VASP's error in a for the worst test with s-like spin, and for the worst with pure p or d spin, whose a comes from polarisation alone, where there was such a test. Those errors are percentages of the all-electron HSE06 value, and a positive one lies on the side away from zero. With p or d spin, much of r²SCAN's and PBEsol's difference from HSE06 in a is this error in the core's treatment, so b and the atoms' spins compare the functionals more fairly. The field gradients weren't tested in that way. Quadrupole couplings of B, Zn, Ga, Ge and In may be somewhat off. Searching 61 defects again, with three times the random moves, found a lower state at 7 of their 183 stable charges (4%).", "definitions": "Couplings are for H = S·A·I, with the state's whole spin S, and include the sign of the isotope's magnetic moment. The isotropic part a is the contact term. The axial part b is half of the dipolar principal value of largest size, so an axial tensor has a + 2b along its axis and a − b across it. At g = 2, 28.0 MHz splits a line by 1 mT. Vzz is the electric field gradient's principal value of largest size, and η is |Vxx − Vyy|/|Vzz|. In the methods other than HSE06, b and Vzz are from the principal values whose axes lie nearest to HSE06's. An atom's spin is the net spin, in electrons, of all the space that is nearer to it than to any other atom, so a vacancy's is shared among its neighbours. The parts by angular momentum are those within its PAW sphere, which misses much of a diffuse orbital and can take in some of a neighbour's. Places are in Å from the defect's middle. They and the axes are in the Cartesian frame of the primitive cell below. A small v is a vacancy.", "notes": ["Spin lies in the d shell of Y. Except in high-spin d⁵ and octahedral d³, the missing orbital term can change its couplings by up to a factor of three, or even their sign.", "The quadrupole coupling of Al may be somewhat too small, through its PAW file."], "structure_in_HSE06": {"in_words": "One Al lies on a 6-fold site of Y, with 4 O at 1.83 to 1.88 Å. One F lies 0.38 Å from a 4-fold site of O, with 3 Y at 2.26 to 2.37 Å, 4 O at 2.76 to 2.92 Å and 1 Al at 2.89 Å. Those two atoms are 2.89 Å apart.", "atoms_as_element_x_y_z_spin": ["Al 0.86 -0.87 0.77 0.00", "F -0.86 0.87 -0.77 0.01", "O 2.05 -1.81 1.79 0.00", "O -0.03 -1.92 -0.45 0.04", "O 1.99 0.14 -0.31 0.00", "O -0.04 0.31 1.92 0.00", "Y -1.75 1.80 1.09 0.00", "Y 0.97 1.47 -1.97 0.00", "Y -1.63 -1.00 -2.01 0.24", "O -0.32 0.25 -3.40 0.04", "O -0.83 -2.56 2.22 0.00", "O -2.77 2.94 -0.52 0.00", "O -0.23 3.07 -2.95 0.00"]}, "spin_on_all_atoms_by_element": {"HSE06": {"Al": 0.0, "F": 0.01, "O": 0.36, "Y": 0.63}, "DD-PBE0": {"Al": 0.0, "F": 0.01, "O": 0.36, "Y": 0.63}, "r²SCAN": {"Al": 0.0, "F": 0.01, "O": 0.36, "Y": 0.63}, "PBEsol": {"Al": 0.01, "F": 0.01, "O": 0.37, "Y": 0.62}}, "isotopes": {"¹⁹F": {"I": "1/2", "γ/2π_MHz/T": 40.078, "natural_abundance_percent": 100.0, "tests_on_radicals": {"with s-like spin": {"all_electron_a_in_HSE06_MHz": 999, "VASP's_error_percent": {"HSE06": -1, "r²SCAN": 7, "PBEsol": 0}}, "with pure p spin": {"all_electron_a_in_HSE06_MHz": 153, "VASP's_error_percent": {"HSE06": 32, "r²SCAN": 205, "PBEsol": 59}}, "VASP's_error_in_b_in_HSE06_percent": 1}}, "²⁷Al": {"I": "5/2", "γ/2π_MHz/T": 11.103, "Q_barn": 0.1466, "natural_abundance_percent": 100.0, "tests_on_radicals": {"with s-like spin": {"all_electron_a_in_HSE06_MHz": 640, "VASP's_error_percent": {"HSE06": -1, "r²SCAN": -5, "PBEsol": 0}}, "with pure p spin": {"all_electron_a_in_HSE06_MHz": -118, "VASP's_error_percent": {"HSE06": 4, "r²SCAN": 11, "PBEsol": -4}}, "VASP's_error_in_b_in_HSE06_percent": 0}}, "⁸⁹Y": {"I": "1/2", "γ/2π_MHz/T": -2.095, "natural_abundance_percent": 100.0, "tests_on_radicals": {"with pure d spin": "none", "with s-like spin": {"all_electron_a_in_HSE06_MHz": -782, "VASP's_error_percent": {"HSE06": 3, "r²SCAN": 4, "PBEsol": 3}}, "VASP's_error_in_b_in_HSE06_percent": 8}}, "¹⁷O": {"I": "5/2", "γ/2π_MHz/T": -5.774, "Q_barn": -0.0256, "natural_abundance_percent": 0.038, "tests_on_radicals": {"with s-like spin": {"all_electron_a_in_HSE06_MHz": -275, "VASP's_error_percent": {"HSE06": 3, "r²SCAN": 15, "PBEsol": 6}}, "with pure p spin": {"all_electron_a_in_HSE06_MHz": -58.8, "VASP's_error_percent": {"HSE06": 5, "r²SCAN": 69, "PBEsol": 19}}, "VASP's_error_in_b_in_HSE06_percent": 2}}}, "about_the_shells": "No symmetry was imposed on the runs. The approximate point group has those of the crystal's operations that keep the nearby atoms within 0.07 Å (0.2 Å in a flexible network, if its bonds match), and the main spins and their couplings within 15%, in HSE06 or on a mesh if one was run. Spins and tensors are averaged over it, since the supercell and its k-point often have less symmetry than the defect. Where they split like nuclei by more than that, the group found is too low. A shell is the nuclei of one element that lie about as far from the defect's middle and whose principal values match within about 5% of the largest, by symmetry or by chance. Its values are their mean, and its place, neighbours and axis are those of one of them. Only the defect's own atoms, those with the most spin and the most strongly coupled are given, and none that lies nearly as close to the defect's image in the next cell. The values are for one frozen structure, whose spin can be gathered on fewer atoms than ESR finds. A real centre that hops or tunnels between like distortions shows their average, and one on another of the host's sites may differ.", "approximate_point_group": "C1", "shells": [{"nucleus": "¹⁹F", "count": 1, "role": "the defect's own", "place_Å": "-0.86 0.87 -0.77", "from_the_nearest_atom_with_the_most_spin_Å": 2.37, "neighbours": "3 Y at 2.26 to 2.37 Å", "spin_on_each_atom": {"HSE06": 0.005, "DD-PBE0": 0.005, "r²SCAN": 0.006, "PBEsol": 0.007}, "spin_in_its_sphere_in_HSE06": {"p": 0.001}, "isotropic_a_MHz": {"HSE06": 18.7, "DD-PBE0": 17.9, "r²SCAN": 23.1, "PBEsol": 35.0}, "core's_part_of_a_in_HSE06_MHz": -0.61, "axial_b_MHz": {"HSE06": 1.64, "DD-PBE0": 1.58, "r²SCAN": 2.19, "PBEsol": 1.73}, "principal_values_in_HSE06_MHz": [22.0, 18.4, 15.8]}, {"nucleus": "²⁷Al", "count": 1, "role": "the defect's own", "place_Å": "0.86 -0.87 0.77", "from_the_nearest_atom_with_the_most_spin_Å": 3.74, "neighbours": "4 O at 1.83 to 1.88 Å", "spin_on_each_atom": {"HSE06": 0.004, "DD-PBE0": 0.004, "r²SCAN": 0.004, "PBEsol": 0.005}, "spin_in_its_sphere_in_HSE06": {"s": 0.002, "p": 0.001}, "isotropic_a_MHz": {"HSE06": 18.8, "DD-PBE0": 18.3, "r²SCAN": 19.5, "PBEsol": 26.1}, "axial_b_MHz": {"HSE06": 0.56, "DD-PBE0": 0.57, "r²SCAN": 0.58, "PBEsol": 0.5}, "principal_values_in_HSE06_MHz": [19.9, 18.3, 18.1], "axis_of_b_in_HSE06": "0.66 0.53 0.53", "quadrupole_coupling_eQVzz/h_MHz": {"HSE06": -4.24, "DD-PBE0": -4.26, "r²SCAN": -4.01, "PBEsol": -3.97}, "η_in_HSE06": 0.63}, {"nucleus": "⁸⁹Y", "count": 1, "role": "the one with the most spin in HSE06", "place_Å": "-1.63 -1.00 -2.01", "neighbours": "5 O at 2.25 to 2.41 Å and 1 F at 2.37 Å", "spin_on_each_atom": {"HSE06": 0.244, "DD-PBE0": 0.243, "r²SCAN": 0.243, "PBEsol": 0.225}, "spin_in_its_sphere_in_HSE06": {"s": 0.018, "p": 0.031, "d": 0.122, "f": 0.003}, "isotropic_a_MHz": {"HSE06": -77.9, "DD-PBE0": -78.1, "r²SCAN": -75.5, "PBEsol": -80.3}, "axial_b_MHz": {"HSE06": -3.38, "DD-PBE0": -3.47, "r²SCAN": -3.39, "PBEsol": -3.08}, "principal_values_in_HSE06_MHz": [-84.6, -75.1, -73.9], "axis_of_b_in_HSE06": "-0.59 0.71 0.37"}, {"nucleus": "⁸⁹Y", "count": 1, "place_Å": "0.87 -3.77 -1.96", "from_the_nearest_atom_with_the_most_spin_Å": 3.74, "neighbours": "6 O at 2.23 to 2.55 Å", "spin_on_each_atom": {"HSE06": 0.177, "DD-PBE0": 0.178, "r²SCAN": 0.174, "PBEsol": 0.162}, "spin_in_its_sphere_in_HSE06": {"s": 0.01, "p": 0.032, "d": 0.077, "f": 0.004}, "isotropic_a_MHz": {"HSE06": -45.3, "DD-PBE0": -45.7, "r²SCAN": -43.4, "PBEsol": -46.0}, "axial_b_MHz": {"HSE06": -4.31, "DD-PBE0": -4.39, "r²SCAN": -4.6, "PBEsol": -3.9}, "principal_values_in_HSE06_MHz": [-53.9, -41.8, -40.2], "axis_of_b_in_HSE06": "0.69 -0.55 0.48"}, {"nucleus": "¹⁷O", "count": 1, "place_Å": "-0.71 -4.77 -3.30", "from_the_nearest_atom_with_the_most_spin_Å": 4.09, "neighbours": "4 Y at 2.23 to 2.30 Å", "spin_on_each_atom": {"HSE06": 0.069, "DD-PBE0": 0.07, "r²SCAN": 0.068, "PBEsol": 0.062}, "spin_in_its_sphere_in_HSE06": {"s": 0.002, "p": 0.014}, "isotropic_a_MHz": {"HSE06": -17.8, "DD-PBE0": -18.2, "r²SCAN": -19.7, "PBEsol": -15.6}, "core's_part_of_a_in_HSE06_MHz": 2.26, "axial_b_MHz": {"HSE06": -3.72, "DD-PBE0": -3.82, "r²SCAN": -4.07, "PBEsol": -3.17}, "principal_values_in_HSE06_MHz": [-25.2, -14.4, -13.7], "axis_of_b_in_HSE06": "0.02 1.00 0.01", "quadrupole_coupling_eQVzz/h_MHz": {"HSE06": -0.96, "DD-PBE0": -0.97, "r²SCAN": -1.03, "PBEsol": -0.95}, "η_in_HSE06": 0.65}, {"nucleus": "¹⁷O", "count": 1, "place_Å": "-0.03 -1.92 -0.45", "from_the_nearest_atom_with_the_most_spin_Å": 2.41, "neighbours": "1 Al at 1.84 Å and 3 Y at 2.41 to 2.55 Å", "spin_on_each_atom": {"HSE06": 0.039, "DD-PBE0": 0.039, "r²SCAN": 0.037, "PBEsol": 0.035}, "spin_in_its_sphere_in_HSE06": {"s": 0.002, "p": 0.006}, "isotropic_a_MHz": {"HSE06": -17.7, "DD-PBE0": -18.0, "r²SCAN": -18.7, "PBEsol": -17.7}, "core's_part_of_a_in_HSE06_MHz": 0.74, "axial_b_MHz": {"HSE06": -1.87, "DD-PBE0": -1.94, "r²SCAN": -2.13, "PBEsol": -1.39}, "principal_values_in_HSE06_MHz": [-21.4, -16.0, -15.6], "axis_of_b_in_HSE06": "0.05 0.21 0.98", "quadrupole_coupling_eQVzz/h_MHz": {"HSE06": -2.45, "DD-PBE0": -2.44, "r²SCAN": -2.28, "PBEsol": -2.25}, "η_in_HSE06": 0.52}, {"nucleus": "¹⁷O", "count": 1, "place_Å": "-2.85 -2.37 -3.31", "from_the_nearest_atom_with_the_most_spin_Å": 2.25, "neighbours": "4 Y at 2.23 to 2.30 Å", "spin_on_each_atom": {"HSE06": 0.055, "DD-PBE0": 0.056, "r²SCAN": 0.054, "PBEsol": 0.05}, "spin_in_its_sphere_in_HSE06": {"s": 0.002, "p": 0.011}, "isotropic_a_MHz": {"HSE06": -13.8, "DD-PBE0": -14.2, "r²SCAN": -15.5, "PBEsol": -12.7}, "core's_part_of_a_in_HSE06_MHz": 1.79, "axial_b_MHz": {"HSE06": -3.04, "DD-PBE0": -3.12, "r²SCAN": -3.35, "PBEsol": -2.53}, "principal_values_in_HSE06_MHz": [-19.9, -11.0, -10.6], "axis_of_b_in_HSE06": "0.97 -0.24 0.04", "quadrupole_coupling_eQVzz/h_MHz": {"HSE06": -0.77, "DD-PBE0": -0.78, "r²SCAN": -0.83, "PBEsol": -0.72}, "η_in_HSE06": 0.13}, {"nucleus": "¹⁷O", "count": 1, "place_Å": "2.17 -2.25 -2.94", "from_the_nearest_atom_with_the_most_spin_Å": 4.11, "neighbours": "4 Y at 2.21 to 2.29 Å", "spin_on_each_atom": {"HSE06": 0.058, "DD-PBE0": 0.059, "r²SCAN": 0.057, "PBEsol": 0.051}, "spin_in_its_sphere_in_HSE06": {"s": 0.001, "p": 0.01}, "isotropic_a_MHz": {"HSE06": -12.8, "DD-PBE0": -13.1, "r²SCAN": -14.5, "PBEsol": -11.0}, "core's_part_of_a_in_HSE06_MHz": 1.66, "axial_b_MHz": {"HSE06": -2.74, "DD-PBE0": -2.83, "r²SCAN": -3.1, "PBEsol": -2.2}, "principal_values_in_HSE06_MHz": [-18.2, -10.2, -9.86], "axis_of_b_in_HSE06": "0.98 0.06 0.20", "quadrupole_coupling_eQVzz/h_MHz": {"HSE06": -0.8, "DD-PBE0": -0.8, "r²SCAN": -0.85, "PBEsol": -0.78}, "η_in_HSE06": 0.94}], "agreement_between_methods": {"about": "Each is against HSE06. The overlap is 1 − Σ|s − s′|/Σ(|s| + |s′|) over all atoms, and is 1 where their spins are the same. The counts and the mean are over the shells above that have a principal value of 5 MHz or more in HSE06, and the mean is of the changes' sizes, in the principal value whose axis lies nearest to that of HSE06's largest. DD-PBE0 has nearly HSE06's share of exact exchange in this host, so their agreement is little test.", "DD-PBE0": {"overlap_of_the_atoms'_spins": 1.0, "shells_with_the_same_sign_of_a": "8 of 8", "same_strongest_shell": true, "mean_change_in_the_largest_principal_value_percent": 2}, "r²SCAN": {"overlap_of_the_atoms'_spins": 0.99, "shells_with_the_same_sign_of_a": "8 of 8", "same_strongest_shell": true, "mean_change_in_the_largest_principal_value_percent": 10}, "PBEsol": {"overlap_of_the_atoms'_spins": 0.93, "shells_with_the_same_sign_of_a": "8 of 8", "same_strongest_shell": true, "mean_change_in_the_largest_principal_value_percent": 20}}, "host_crystal": {"space_group": "Ia-3", "primitive_cell_Å": ["5.3045 5.3045 5.3045", "5.3045 -5.3045 -5.3045", "-5.3045 5.3045 -5.3045"], "supercell_matrix": [[-1, 1, 0], [0, -1, 1], [1, 2, 1]], "nearest_image_Å": 15}, "run_times": ["a rough start in PBEsol or PBEsol+U, an HSE06 relaxation, and the couplings in HSE06 and then in the three other methods, in VASP (160 atoms): 4,652 s on 32 vCPUs (AMD EPYC)."]}